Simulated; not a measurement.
{"formula": "Ba3NiTa2O9", "space_group": "P-3m1", "property": "relaxed structure and ground state", "method": {"name": "revPBE+D3", "program": "dft", "in_general": "The crystal is relaxed with density functional theory in a plane-wave PAW code, using revPBE+D3, with spin. That is revPBE, a GGA functional, with the D3(BJ) correction for dispersion forces. DFT starts from a learned potential's guess (PET-MAD or PET-OMat) where that lies near the starting structure, and from the starting structure too where the guess goes far. A few collinear magnetic orders are tried wherever a moment survives, and the relaxation keeps the starting symmetry unless such an order lowers it. All this is at 0 K, for perfectly ordered crystals, without zero-point energy, spin–orbit coupling or a Hubbard U."}, "structure": {"cell": {"a": 5.764, "c": 7.096}, "sites": [["Ba", "1a", 0, 0, 0], ["Ba", "2d", "1/3", "2/3", 0.3394], ["Ni", "1b", 0, 0, 0.5], ["Ta", "2d", "1/3", "2/3", 0.8229], ["O", "3e", 0.5, 0, 0], ["O", "6i", 0.1705, 0.8295, 0.6742]], "relaxed_in": "revPBE+D3", "starting_structure": "a measured one from the Crystallography Open Database", "before_relaxation": {"space_group": "P-3m1", "cell": {"a": 5.755, "c": 7.075}, "sites": [["Ba", "1a", 0, 0, 0], ["Ba", "2d", "1/3", "2/3", 0.3365], ["Ni", "1b", 0, 0, 0.5], ["Ta", "2d", "1/3", "2/3", 0.8226], ["O", "3e", 0.5, 0, 0], ["O", "6i", 0.1695, 0.8305, 0.6743]]}}, "values": {"volume_Å3_per_atom": 13.61, "density_g_per_cm3": 7.94, "formation_energy_eV_per_atom": -2.701, "band_gap_eV": 1.78, "least_direct_gap_eV": 1.78, "magnetic_order": "antiferromagnetic", "net_spin_moment_μB_per_formula_unit": 0.0, "largest_atomic_spin_moment_μB": 1.6}, "measured": ["Measured at an unlisted temperature: a = 5.755 Å and c = 7.075 Å (Lufaso, Chemistry of Materials, 2004; COD 4000402). The relaxed volume is 0.6% larger. In the measured cell, the relaxed fractional coordinates put every atom within 0.03 Å of its measured place."], "notes_on_the_results": {"notes": ["Relaxed Ba₃NiTa₂O₉: space group P-3m1, 15 atoms in the primitive cell, 13.61 Å³ per atom, 7.94 g/cm³", "Neighbours: Ba1 has 12 O (6 at 2.87 and 6 at 2.88 Å) [BaO₁₂ cuboctahedron]. Ba2 has 12 O (9 at 2.88 and 3 at 2.93 Å) [BaO₁₂ cuboctahedron]. Ni has 6 O at 2.10 Å [NiO₆ octahedron]. Ta has 6 O (3 at 1.94 and 3 at 2.09 Å) [TaO₆ octahedron]. O1 has 2 Ta at 2.09 Å (180° apart) and 4 Ba (2 at 2.88 and 2 at 2.93 Å). O2 has 1 Ta at 1.94 Å, 1 Ni at 2.10 Å (Ta–O–Ni 177°) and 4 Ba (1 at 2.87 and 3 at 2.88 Å). The shortest Ba–Ta distance is 3.43 Å and Ba–Ni 3.52 Å.", "Formation energy: −2.701 eV per atom, from bcc Ba (space group Im-3m), ferromagnetic fcc Ni (space group Fm-3m), bcc Ta (space group Im-3m) and O₂ molecules.", "Magnetism: antiferromagnetic, with no net moment. Spins are opposed in 2/3 of the Ni–Ni pairs at 5.76 Å and in none at 7.10 Å. The spins form alternating (100) layers, 5.0 Å apart. The moments within atomic spheres, whose radii are about 0.4 of each atom's shortest bond and so grow with it, are Ni ±1.60, O2 ±0.05 μB.", "This is the lowest state found from five collinear starts. On the structure relaxed from parallel spins, rougher runs with fewer k-points give the states these energies in meV per Ni, by the share of Ni–Ni pairs that are opposed: this order (2/3 at 5.76 Å and none at 7.10 Å), −4.9; none at 5.76 Å and all at 7.10 Å, −2.5; 2/3 at 5.76 Å and all at 7.10 Å, −1.9; parallel, 0. With the full k-points, and relaxed only where that promised a gain, this state lies 2.7 meV per Ni below parallel spins. This order promised next to none, so its structure is the one to which the parallel start relaxed. The list leaves out the state without moments, which lies at +1062.", "Band gap (revPBE+D3): 1.78 eV, direct. That is in the zone of the magnetic cell, which is twice as large as the crystal's primitive cell and folds its bands."]}, "run_times": {"this_calculation": ["revPBE+D3 single point, 9 runs: from 4 s (15 atoms, 36 k-points, light settings) to 34 s (30 atoms, 24 k-points, spin-polarised, light settings) on 4 vCPUs, summing to 2.0 min.", "revPBE+D3 single point (30 atoms, 144 k-points, spin-polarised): 25 s on 16 vCPUs (AMD EPYC).", "revPBE+D3 relaxation (15 atoms, 4×4×4 k-mesh, spin-polarised, 5 steps): 34 s on 4 vCPUs (Intel Xeon).", "revPBE+D3 single point (30 atoms, 96 k-points, spin-polarised): 90 s on 16 vCPUs (AMD EPYC).", "revPBE+D3 single point with band energies, 2 runs (30 atoms, 144 k-points, spin-polarised): 23 s (bands at 36 k-points) and 1.7 min (bands at 72 k-points) on 16 vCPUs (AMD EPYC).", "s-dftd3, D3 dispersion energies at several volumes (15 atoms): 1 s on 4 vCPUs (AMD EPYC).", "Together these used 75 vCPU-minutes."]}}